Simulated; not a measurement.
{"fragment": "CHCHCHCCH", "formula": "C5H4", "face": "CoSi₂(110)", "about": "Part of a network of reactions for the thermal atomic layer deposition of CoSi2 on itself. The slab was cut from the crystal at rev-vdW-DF2's lattice (a = 5.349 Å), and is 7.6 Å thick, with its lowest 60% of atoms held and Co and Si outermost. In rev-vdW-DF2 its surface energy is 16% above that of the lowest face that was tried, (111), at chemical potentials midway between those of the film's equilibria with its two neighbouring solids. In rev-vdW-DF2's tests of this slab with Cl, CO and an adatom, a finer k-mesh than the energies' moved an energy of adsorption by up to 0.03 eV (1.8%), a wider cell (where the site was the same) by 0.02 eV (1.3%), and more held layers by 0.03 eV (1.8%), where the percentages are of those energies' mean size.", "method": "Plane-wave PAW DFT. rev-vdW-DF2 made the structures and vibrations, from starts that learned potentials proposed, and r²SCAN+rVV10, optB88-vdW and RPBE are single points on those structures. optB88-vdW is close kin to rev-vdW-DF2, so their agreement shows little, and RPBE has no dispersion, so it binds large fragments too weakly. A star marks what is adsorbed. Each fragment is alone in its cell on a clean face, where a film that grows is crowded and rough. Energies are electronic, with no zero-point energy unless they say so. The slab is Co30Si60, with its lowest 54 atoms held, in a cell of 1.21 nm² by 25 Å, with a dipole correction. Its k-mesh is 2×2 shifted for structures and 3×3 shifted for energies, which are extrapolated from a Gaussian smearing of 0.2 eV. Each energy had a search for lower electronic states. rev-vdW-DF2's also tested for a magnet, and the other methods have spin only where it found one. Free molecules and solids were relaxed in rev-vdW-DF2 too, in cells and meshes of their own, and each method has one cutoff for them and the slab. Atoms count as bonded within 1.22 times the sum of their covalent radii plus 0.1 Å, and hollows of different stacking aren't told apart. Wavenumbers are with the slab held still, so by the reduced mass the stretch of a bond to one of its atoms is too low, by up to about half where that atom is much the lighter.", "search": "The learned potential PET-MAD relaxed 112 starts, which were made by docking it at random sites. It then tried 96 changes to the lowest. Another learned potential relaxed 144 more starts. DFT relaxed 5 of the proposed structures.", "known_errors": ["Against 9 binding energies of H, O and small molecules on Ru, Rh and Ir, derived from measurements, the mean absolute error was 0.33 eV (29% of the mean size) in rev-vdW-DF2, 0.49 (43%) in r²SCAN+rVV10, 0.33 (29%) in optB88-vdW and 0.29 (25%) in RPBE. In rev-vdW-DF2, all of them were too strong. RPBE's error is mostly that of NH₃ and two alkanes, which it binds too weakly or not at all. In rev-vdW-DF2, 7 differences between them of over 0.2 eV (0.61 on average) were 25% off, and 100% had the right sign. So rev-vdW-DF2 missed our pass mark (0.2 eV and 25%, with differences under 50% off and 85% right in sign). Trends between faces are barely tested. No measured case had a halogen, a precursor or a large ligand, or was on Mo or a compound.", "A random 75 early fragments were searched again, about three times as hard and from another seed. In rev-vdW-DF2 that found a state over 0.1 eV lower (3% of a mean formation energy) in 6 of them, by at most 0.8 eV. The larger ones among them had had about 50 to 65 starts on PET-MAD, where later ones have 112."], "first_starts_that_became_something_else_on_PET-MAD": {"CHCCHCCH* + H*": 2, "CHCHCCCH* + H*": 1, "cyclo[CH(CCH)CHCH]*": 1}, "formation_energy_eV": {"reaction": "5 CH4(g) → CHCHCHCCH* + 8 H2(g)", "rev-vdW-DF2": 5.1, "r²SCAN+rVV10": 5.5, "optB88-vdW": 5.1, "RPBE": 6.77, "range": "1.67 eV, 30% of their mean size (0.40 eV without RPBE)", "signs": "agree"}, "in_rev-vdW-DF2": {"bonded": "C to 1 Co and 1 Si (×2); C to 1 Si; C to 1 Co (×2)", "bonds_to_the_slab_Å": {"C1–Si(s)": [1.86], "C1–Co(s)": [2.37], "C3–Si(s)": [1.88], "C4–Co(s)": [2.26], "C6–Co(s)": [2.12], "C8–Si(s)": [1.86], "C8–Co(s)": [2.08]}, "own_bonds_Å": {"C1–H2": 1.1, "C1–C3": 1.44, "C3–C4": 1.42, "C4–H5": 1.1, "C4–C6": 1.42, "C6–H7": 1.1, "C6–C8": 1.42, "C8–H9": 1.1}, "bader_charge_e": -2.31, "bader_charges_e": {"C1": -0.82, "H2": 0.05, "C3": -0.68, "C4": -0.08, "H5": 0.04, "C6": -0.07, "H7": 0.04, "C8": -0.83, "H9": 0.04}, "work_function_eV": {"clean": 5.09, "with_it": 4.52}, "d_band_centre_of_the_bonded_atoms_when_clean_eV": -1.17, "largest_move_of_a_slab_atom_Å": 0.42, "poses_and_their_eV_above_it_on_the_structures_mesh": [["C to 1 Co and 1 Si (×2); C to 1 Si; C to 1 Co (×2)", 0.0], ["C to 1 Si (×2); C to 1 Co (×2); C to 1 Co and 1 Si", 0.0], ["C to 1 Co and 1 Si (×3)", 0.19], ["C to 1 Co and 1 Si (×2); C to 2 Si", 0.23]], "structure_Å": "C1 0.00 0.00 1.29; H2 -0.56 0.10 2.24; C3 1.35 0.48 1.27; C4 1.89 1.44 2.18; H5 1.18 1.89 2.89; C6 3.22 1.95 2.29; H7 3.32 2.73 3.05; C8 4.35 1.76 1.46; H9 5.16 2.47 1.68; Co(s) -1.96 0.35 0.02; Si(s) -0.26 -1.28 -0.04; Si(s) 2.37 -0.25 -0.12; Co(s) 2.73 2.25 0.25; Si(s) 4.71 0.59 0.06"}, "run_times": ["a search for a fragment's poses with the learned potential PET-MAD (99 atoms): 1,229 s on 16 vCPUs (Intel Xeon).", "relaxations with a learned potential, and not DFT (99 atoms): 37 s on one shared H100.", "rev-vdW-DF2 relaxation of a slab, 6 runs (90 to 99 atoms): 25 to 209 s each on 16 vCPUs (AMD EPYC).", "rev-vdW-DF2 single point on a slab, with a search for lower electronic states, 3 runs (90 to 99 atoms): 59 to 470 s each on 16 vCPUs (AMD EPYC, Intel Xeon).", "r²SCAN+rVV10 single point on a slab, with a search for lower electronic states, 2 runs (90 to 99 atoms): 132 to 159 s each on 16 vCPUs (AMD EPYC).", "optB88-vdW single point on a slab, with a search for lower electronic states, 2 runs (90 to 99 atoms): 55 to 154 s each on 16 vCPUs (AMD EPYC, Intel Xeon).", "RPBE single point on a slab, with a search for lower electronic states, 2 runs (90 to 99 atoms): 38 to 116 s each on 16 vCPUs (AMD EPYC, Intel Xeon).", "rev-vdW-DF2 force constants of an adsorbate by finite differences in the DFT code, 2 runs (99 atoms): 1,088 to 1,350 s each on 16 vCPUs (Intel Xeon)."]}